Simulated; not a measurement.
{"formula": "GaS", "space_group": "P-6m2", "property": "large polarons", "method": {"name": "r²SCAN+rVV10, by Fröhlich's model and Feynman's solution of it, from the band masses, the Born charges and the vibrations at Γ, with the response to a field in r²SCAN", "program": "dft", "known_error": "In our tests on six simple semiconductors and halides, the electrons' coupling lay within 20% of the value that follows from measurements in five (listed by Devreese, arXiv:cond-mat/0004497) and was half of it in CuCl (whose measured phonon we took from memory), and holes, edges of d or f bands and compounds of Pb, Bi or Po weren't tested."}, "notes": ["Masses are in electron masses, at the polar phonons' energy from each band edge, and α is the Fröhlich coupling. The model leaves out short-range forces, which can trap a carrier whatever its α.", "Here k is in the reciprocal vectors of the cell that is given.", "The remaining notes are on the crystal's structure and ground state.", "The gap in r²SCAN+rVV10 is typically 20 to 30% too narrow, by our tests."], "values": {"electron_frohlich_coupling": null, "electron_polaron_binding_meV": null, "electron_polaron_mass_m_e": null, "hole_frohlich_coupling": 0.749, "hole_polaron_binding_meV": 33, "hole_polaron_mass_m_e": 0.63, "mean_longitudinal_polar_phonon_meV": 43}, "structure": {"cell": {"a": 3.58, "c": 15.522}, "sites": [["Ga", "2g", 0, 0, 0.0785], ["Ga", "2h", "1/3", "2/3", 0.4215], ["S", "2g", 0, 0, 0.3525], ["S", "2i", "2/3", "1/3", 0.1475]], "relaxed_in": "r²SCAN+rVV10", "starting_structure": "a calculated one from the Alexandria database"}, "ground_state": {"method": "r²SCAN+rVV10", "program": "dft", "energy_above_hull_meV_per_atom": 0, "magnetic_order": "none"}, "notes_on_the_results": {"notes": ["ε∞ is 5.90 and ε₀ is 8.10, and 1/ε∞ − 1/ε₀, as a mean over directions, is 0.0437. The longitudinal polar modes that screen most lie at about 43 meV.", "Electrons, at a point near k = (0.5, 0, 0.33): the conductivity mass is 0.60, and α uses ⟨√m⟩² = 0.79. Summed over the polar modes, α is 0.67, and with a mean phonon of 43 meV the length √(ħ/2mω) is 10.6 Å. The polaron is bound by 29.0 meV, and its mass is 0.73. With the band's anisotropy, the coupling adds to the polaron's mass, to first order, as α = 1.15 would in a round band. By direction and band, the masses run from about 0.27 to 7.4 or more, so one mass stands for them only roughly. The band is no ellipsoid, and by a rough estimate its warping could change the polaron's mass by a tenth to a fifth. None of these numbers for the electrons counts as a value, since in some directions their band turns back short of the energy at which its mass is fitted, so that the fitted masses jump from one direction to the next.", "Holes, at Γ: the conductivity mass is 0.51, and α uses ⟨√m⟩² = 0.83. Summed over the polar modes, α is 0.75, and with a mean phonon of 43 meV the length √(ħ/2mω) is 10.3 Å. The polaron is bound by 32.9 meV, and its mass is 0.63. With the band's anisotropy, the coupling adds to the polaron's mass, to first order, as α = 1.13 would in a round band. By direction and band, the masses run from about 0.17 to 2.7 or more, so one mass stands for them only roughly.", "Each band within 0.12 eV of an edge is calculated out to 0.4 Å⁻¹ from it, and interpolated smoothly between the calculated directions. The conductivity mass is from the carriers' mean squared speed in those bands, by Boltzmann's weights. Their kT is set to two fifths of the phonons' energy, so that a parabolic band's current would be carried at that energy.", "For the coupling and the range of masses, a band is taken as a parabola in each direction, which understates α and the polaron's mass where it flattens further out. Where it doesn't reach the phonons' energy, the parabola is fitted where it comes nearest to that, and is rough. In the coupling, a split-off band counts by its Boltzmann factor at 300 K, or is left out if it's over 0.04 eV away and flat in some direction. A polaron's mass is the conductivity mass times the factor that Feynman's whole solution gives for the ellipsoid that best fits its band."]}, "run_times": {"this_property": ["r²SCAN+rVV10 finite-difference Γ-point phonons with their ground state (8 atoms, 128 k-points): 19 s on 16 vCPUs (AMD EPYC).", "r²SCAN DFPT permittivity and Born charges with their ground state (8 atoms, 128 k-points, further k-points of its own for the field's response): 19 s on 16 vCPUs (AMD EPYC).", "r²SCAN+rVV10 single point with band energies, 3 runs (8 atoms, 98 k-points): from 6 s (bands at 1 k-point) to 13 s (bands at 106 k-points) on 4 vCPUs (AMD EPYC), summing to 29 s.", "Together these used 12 vCPU-minutes."]}}